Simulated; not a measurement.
{"series": "CHCHCHCHCC*, on the clean faces of conductors", "what_changes": "the face", "about": "These values are gathered from the members' own records, and the series may have further members that aren't given here. A pair of members is compared in the methods that have both. The methods disagree on it if two put it in opposite orders, each by more than any stated margin, and it's otherwise too close to tell if one is within that margin. Signs are counted likewise. A percentage is null where the mean size is within the margin. Agreement between methods doesn't show that they're right.", "quantities": [{"quantity": "the energy of 6 CH4(g) → CHCHCHCHCC* + 10 H2(g), in eV", "methods_and_checks": ["Plane-wave PAW DFT. rev-vdW-DF2 made the structures and vibrations, from starts that learned potentials proposed, and r²SCAN+rVV10, optB88-vdW and RPBE are single points on those structures. optB88-vdW is close kin to rev-vdW-DF2, so their agreement shows little, and RPBE has no dispersion, so it binds large fragments too weakly. A star marks what is adsorbed. Each fragment is alone in its cell on a clean face, where a film that grows is crowded and rough. Energies are electronic, with no zero-point energy unless they say so. Against 9 binding energies of H, O and small molecules on Ru, Rh and Ir, derived from measurements, the mean absolute error was 0.33 eV (29% of the mean size) in rev-vdW-DF2, 0.49 (43%) in r²SCAN+rVV10, 0.33 (29%) in optB88-vdW and 0.29 (25%) in RPBE. In rev-vdW-DF2, all of them were too strong. RPBE's error is mostly that of NH₃ and two alkanes, which it binds too weakly or not at all. In rev-vdW-DF2, 7 differences between them of over 0.2 eV (0.61 on average) were 25% off, and 100% had the right sign. So rev-vdW-DF2 missed our pass mark (0.2 eV and 25%, with differences under 50% off and 85% right in sign). Trends between faces are barely tested. No measured case had a halogen, a precursor or a large ligand, or was on Mo or a compound."], "members": [{"member": "Cu(111)", "rev-vdW-DF2": 9.09, "r²SCAN+rVV10": 9.64, "optB88-vdW": 9.02, "RPBE": 10.84}, {"member": "Mo(110)", "rev-vdW-DF2": 4.36, "r²SCAN+rVV10": 4.95, "optB88-vdW": 4.55, "RPBE": 6.47}, {"member": "Mo(111)", "rev-vdW-DF2": 4.76, "r²SCAN+rVV10": 5.38, "optB88-vdW": 4.91, "RPBE": 6.84}, {"member": "Rh(100)", "rev-vdW-DF2": 5.17, "r²SCAN+rVV10": 5.65, "optB88-vdW": 5.34, "RPBE": 7.43}, {"member": "tetragonal WSi₂(112)", "note": "It moves an atom of the slab by 0.87 Å, so it doesn't simply lie on the face as that was cut.", "rev-vdW-DF2": 7.03, "r²SCAN+rVV10": 7.91, "optB88-vdW": 6.85, "RPBE": 8.74}, {"member": "β-Mo₂N(001)", "rev-vdW-DF2": 5.51, "r²SCAN+rVV10": 6.22, "optB88-vdW": 5.55, "RPBE": 7.75}], "agreement": {"margin": 0.05, "all methods but RPBE": {"on_each_member's_sign": {"agree": 6, "disagree": 0}, "on_each_pair's_order": {"agree": 15, "disagree": 0}}, "all methods": {"on_each_member's_sign": {"agree": 6, "disagree": 0}, "on_each_pair's_order": {"agree": 15, "disagree": 0}}, "r²SCAN+rVV10 against rev-vdW-DF2": {"on_each_member's_sign": {"agree": 6, "disagree": 0}, "on_each_pair's_order": {"agree": 15, "disagree": 0}, "mean_difference": 0.638, "mean_absolute_difference_as_percent_of_the_mean_size": 10.7, "mean_absolute_difference_in_changes_between_members_as_percent_of_their_mean_size": 8.1}, "optB88-vdW against rev-vdW-DF2": {"on_each_member's_sign": {"agree": 6, "disagree": 0}, "on_each_pair's_order": {"agree": 15, "disagree": 0}, "mean_difference": 0.05, "mean_absolute_difference_as_percent_of_the_mean_size": 2.2, "mean_absolute_difference_in_changes_between_members_as_percent_of_their_mean_size": 8.7}, "RPBE against rev-vdW-DF2": {"on_each_member's_sign": {"agree": 6, "disagree": 0}, "on_each_pair's_order": {"agree": 15, "disagree": 0}, "mean_difference": 2.02, "mean_absolute_difference_as_percent_of_the_mean_size": 33.8, "mean_absolute_difference_in_changes_between_members_as_percent_of_their_mean_size": 13.8}}}]}